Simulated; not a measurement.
{"formula": "Pb2TiF8", "space_group": "C2/m", "property": "electric field gradients and quadrupole couplings", "method": {"name": "r²SCAN", "program": "dft", "known_error": "In our tests on 74 crystals, 83 quadrupole couplings of various elements lay typically 10% from the measured ones, and within 25% four times in five, though small ones can be far off."}, "notes": ["The gradients are for atoms at rest. Vzz is the tensor's principal value of largest size. A coupling is the size of eQVzz/h, for the isotope's tabulated quadrupole moment Q (Stone, IAEA, INDC(NDS)-0833, 2021). A site's number counts its element's sites in the structure's order.", "Spin–orbit coupling is left out, which can move the gradients at and beside Pb. In our tests it moved some heavy elements' by next to nothing, and Bi's in Bi₂Se₃ by over half.", "We haven't compared a gradient at Pb with measurement, so the known error doesn't cover it.", "The remaining notes are on the crystal's structure and ground state.", "The gap of a halide in r²SCAN is typically 25 to 35% too narrow, by our tests."], "caution": "Some of these results are doubtful; see the notes after them.", "values": {"sites": {"Pb": {"Vzz_1e21_V_per_m2": 15.8, "asymmetry": 0.89}, "Ti": {"Vzz_1e21_V_per_m2": -4.26, "asymmetry": 0.04, "Vzz_axis": "towards a neighbouring F", "isotope": "49Ti", "quadrupole_coupling_size_MHz": 25.5, "highest_NQR_line_MHz": 5.45}, "F1": {"Vzz_1e21_V_per_m2": 5.58, "asymmetry": 0.1}, "F2": {"Vzz_1e21_V_per_m2": -4.56, "asymmetry": 0.46}, "F3": {"Vzz_1e21_V_per_m2": 6.5, "asymmetry": 0.59}}}, "structure": {"cell": {"a": 10.327, "b": 7.559, "c": 4.768, "beta": 109.07}, "sites": [["Pb", "4i", 0.3416, 0, 0.6532], ["Ti", "2a", 0, 0, 0], ["F", "4i", 0.1171, 0, 0.7805], ["F", "4i", 0.417, 0, 0.1854], ["F", "8j", 0.1119, 0.176, 0.2459]], "relaxed_in": "r²SCAN", "starting_structure": "a calculated one from the Alexandria database"}, "ground_state": {"method": "r²SCAN", "program": "dft", "energy_above_hull_meV_per_atom": 0, "magnetic_order": "none"}, "notes_on_the_results": {"notes": ["Where the asymmetry is near 1, Vzz's sign and axis say little."]}, "run_times": {"this_property": ["r²SCAN single point with electric field gradients (11 atoms, 224 k-points): 10 s on 4 vCPUs (AMD EPYC)."]}}